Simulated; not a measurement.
{"property": "XPS core-level shifts at a defect", "host": "wurtzite GaN", "formula": "GaN", "space_group": "P6_3mc", "defect": "Ir on a site of Ga", "symbol": "Ir_Ga(+2)", "charge": 2, "series": ["Core-level shifts of Ir in wurtzite GaN", "Core-level shifts of the host's atoms around a guest on a site of Ga in wurtzite GaN"], "method": "Every value is calculated by DFT, and not measured, in the plane-wave PAW program VASP 6.6.1. The cell has 156 sites, on a lattice from r²SCAN in our DFT code, with one mean-value k-point, a cutoff of 410 eV, a finer grid for the density than usual and the PAW files Ga_d_GW, Ir and N. The start is the lowest state of this charge in an earlier search of many sites, shapes and spins, in r²SCAN and HSE06. Its relaxation is in the meta-GGA r²SCAN, as a closed shell. That state's bonds, charges and core levels are used to choose at most three atoms, within 5.5 Å of the defect. On that structure, r²SCAN, the screened hybrid HSE06 and the GGA PBEsol give each one's binding energy as the difference of two total energies (ΔSCF), without and with a whole core hole. Its electron leaves the cell, the valence electrons relax, and the atoms and the other core electrons are held. The hole has no spin, and there is no spin–orbit coupling. Such an energy holds a constant of the PAW file, so only its shift is given, from a reference in the same supercell. Our own code aligns each cell with the perfect one by its far atoms' core levels, and takes out the potential of a charged defect's images, as Kumagai and Oba's point charges (Phys. Rev. B 89, 195205) in the crystal's calculated static permittivity. Bader charges are from critic2, with the smooth valence density summed in the whole density's basins, so they can differ from all-electron ones. The warm-ups start from neutral atoms' density, which in a charged cell draws a harmless warning from VASP's mixer (BRMIX).", "definitions": "A positive shift is to a higher binding energy. It's that between two peaks of one sample, with one Fermi level, in the limit of few defects. A defect that moves the Fermi level also moves all the peaks together, which isn't counted. A charged defect's own potential is counted, with no screening by free carriers or by a nearby defect of the other sign. The initial-state part is from the Kohn–Sham core level in the ground state, and the screening part is the rest, which is negative where the electrons screen the hole better than at the reference. The final state is the one that an SCF with a closed shell reached, and there are no satellites, widths or intensities. Few atoms lie beside a dilute defect, so a shift doesn't show that its peak could be seen. A small v is a vacancy.", "lab_check": "This method missed its lab check, whose mark was a mean miss of 25%. On 36 shifts of a host's atom with one or two known bonds changed, r²SCAN's mean miss was 0.63 eV, or 56% of the measured shifts' mean size (59% in HSE06 and 52% in PBEsol). Of the 34 that were measured at 0.3 eV or more, it gave 33 the right sign and 1 almost no shift, but it gave the smaller shift of Si–H in silicon the wrong sign. All are lines of O, C, Si, Ge or As, so no metal's line was checked, and none was measured at a lone defect in a bulk crystal. They are of the same bond at a surface, at an interface or in a film, where its strain, screening and charge differ. Our shift was too large in 13 of the 14 where our defect was charged (mostly O–H), and too small in 15 of the 22 where it was neutral. On 6 shifts between two forms of a guest, mostly in heavily doped or implanted samples, r²SCAN's mean miss was 2.55 eV (89%), with every sign right. Most of that miss is from two shifts in SiO₂ between forms of opposite charge, which it made about 2.5 times too large.", "known_error": "In our tests in r²SCAN, a cell about twice as large moved 35 shifts at 16 charged defects by a mean 0.02 eV (1.5% of their mean size) and at most 0.08, and 12 shifts at 6 neutral ones by a mean 0.04 eV (6%) and at most 0.15, at a deep defect in silicon. A cutoff of 600 eV with harder PAW files for the light elements moved 20 shifts by a mean 0.01 eV (0.7%). Like atoms' core levels in the perfect cells differ by up to 0.04 eV, and mostly by under 0.01, so a shift of under 0.1 eV means little. Searching 47 defects again, with three times the random moves, found a state that was over 0.1 eV lower at 5 of their 154 stable charges (3%), all in oxides.", "notes": ["Ir's PAW file holds its 5s and 5p shells frozen. It wasn't tested, but in our tests on gas molecules such files made W's and Pt's 4f shifts 31 and 4% larger than all-electron ΔSCF's in PySCF."], "lines": [{"line": "Ir 4f", "atom": "Ir1", "which": "the defect's own Ir", "neighbours_in_r²SCAN": "4 N at 1.93 to 1.98 Å", "Bader_charge_in_r²SCAN_e": 1.22, "against": "the line of Ir_i(+1) in the same crystal", "shift_eV": {"r²SCAN": 2.81, "HSE06": 3.26, "PBEsol": 2.55}, "agreement_between_methods": "The three methods agree on the sign. They span 0.71 eV, or 25% of their mean size.", "parts_in_r²SCAN_eV": {"initial_state": 3.09, "screening": -0.28}, "alignment_and_images_included_in_r²SCAN_eV": 0.24, "reference_sites_in_r²SCAN": [{"neighbours": "3 N at 1.81 to 2.23 Å and 4 Ga at 2.29 to 2.66 Å", "Bader_charge_e": 0.0}]}, {"line": "N 1s", "atom": "N2", "which": "the N whose bonds the defect changes most, or one of several such, which is on or near a site of its own, 1.9 Å from the nearest part of the defect", "neighbours_in_r²SCAN": "1 Ir at 1.93 Å and 3 Ga at 2.02 Å", "Bader_charge_in_r²SCAN_e": -1.3, "against": "the line of N in the perfect crystal", "note": "With the hole the far atoms feel only part of the charge that they do of a hole in the perfect crystal (64% in r²SCAN and 72% in PBEsol). So some charge may have fallen towards that hole, or another final state may lie close by, and this shift is less sure.", "shift_eV": {"r²SCAN": 1.72, "HSE06": 1.84, "PBEsol": 1.64}, "agreement_between_methods": "The three methods agree on the sign. They span 0.20 eV, or 12% of their mean size.", "parts_in_r²SCAN_eV": {"initial_state": 2.18, "screening": -0.46}, "alignment_and_images_included_in_r²SCAN_eV": 0.67, "reference_sites_in_r²SCAN": [{"neighbours": "4 Ga at 1.95 Å", "Bader_charge_e": -1.61}]}, {"line": "Ga 2p", "atom": "Ga11", "which": "of the Ga at and around the defect, the one with the largest initial-state shift, which is on or near a site of its own, 3.2 Å from the nearest part of the defect", "neighbours_in_r²SCAN": "4 N at 1.92 to 2.02 Å", "Bader_charge_in_r²SCAN_e": 1.61, "against": "the line of Ga in the perfect crystal", "shift_eV": {"r²SCAN": 0.84, "HSE06": 0.88, "PBEsol": 0.81}, "agreement_between_methods": "The three methods agree on the sign. They span 0.07 eV, or 8% of their mean size.", "parts_in_r²SCAN_eV": {"initial_state": 0.93, "screening": -0.09}, "alignment_and_images_included_in_r²SCAN_eV": 0.64, "reference_sites_in_r²SCAN": [{"neighbours": "4 N at 1.95 Å", "Bader_charge_e": 1.61}]}], "structure_in_r²SCAN": {"shape": "One Ir lies on a 4-fold site of Ga, with 4 N at 1.93 to 1.98 Å.", "largest_force_eV_per_Å": 0.03, "nearest_and_most_shifted_atoms": {"columns": "atom, x, y and z (Å from the defect's middle), Bader charge (e), and initial-state shift (eV; Ga 2p, Ir 4f and N 1s) from its own site in the perfect crystal, or for one of the defect's own atoms from its reference", "rows": ["Ir1 0.000 0.000 0.000 +1.22 +3.09", "N2 -0.002 -1.850 -0.564 -1.30 +2.18", "N3 -1.604 0.922 -0.564 -1.30 +2.17", "N4 1.605 0.922 -0.565 -1.30 +2.16", "N5 0.000 -0.001 1.979 -1.31 +2.06", "N6 0.000 0.000 -3.139 -1.61 +0.91", "Ga7 1.611 0.928 -2.587 +1.62 +0.90", "Ga8 -1.610 0.929 -2.588 +1.62 +0.91", "Ga9 0.000 -1.861 -2.588 +1.62 +0.91", "Ga10 1.596 2.825 0.103 +1.61 +0.92", "Ga11 -1.598 2.826 0.105 +1.61 +0.93", "Ga12 -3.247 -0.033 0.105 +1.61 +0.92", "Ga13 3.248 -0.033 0.104 +1.61 +0.92", "Ga14 1.649 -2.799 0.103 +1.61 +0.92", "Ga15 -1.652 -2.798 0.104 +1.61 +0.92", "Ga16 0.000 -1.885 2.677 +1.62 +0.87"]}, "references": {"Ir_i(+1)": "One Ir lies between the sites, with 3 N at 1.81 to 2.23 Å and 4 Ga at 2.29 to 2.66 Å. Of the host's other atoms, these have drawn apart: Ga–N from 1.95 to 2.81 Å and Ga–N from 1.95 to 2.82 Å."}, "primitive_cell_Å": ["3.1839 0.0000 0.0000", "-1.5920 2.7574 0.0000", "0.0000 0.0000 5.1846"], "supercell_matrix": [[3, -1, 1], [-2, -3, 2], [1, -2, -2]], "nearest_image_Å": 12.6}, "run_times": ["r²SCAN relaxation in VASP, with core levels and a triplet's single point, 2 runs (156 to 157 atoms): 1,066 to 2,005 s each on 16 vCPUs (AMD EPYC).", "r²SCAN relaxation of the perfect cell in VASP, with core levels (156 atoms): 701 s on 16 vCPUs (AMD EPYC).", "r²SCAN single point in VASP, and its Bader charges in critic2, 3 runs (156 to 157 atoms): 396 to 759 s each on 16 vCPUs (AMD EPYC, Intel Xeon).", "r²SCAN single points without a core hole and with each, in VASP, from a semilocal warm-up, 4 runs (156 to 157 atoms): 797 to 1,364 s each on 16 vCPUs (AMD EPYC).", "HSE06 single point without a core hole, in VASP, from a semilocal warm-up, 3 runs (156 to 157 atoms): 2,133 to 3,015 s each on 16 vCPUs (AMD EPYC).", "HSE06 single point with a core hole, in VASP, from a semilocal warm-up, 6 runs (156 to 157 atoms): 1,786 to 3,684 s each on 16 vCPUs (AMD EPYC, Intel Xeon).", "PBEsol single points without a core hole and with each, in VASP, from a semilocal warm-up, 4 runs (156 to 157 atoms): 486 to 1,043 s each on 16 vCPUs (AMD EPYC).", "PBEsol single point without a core hole, in VASP, from a semilocal warm-up (156 atoms): 181 s on 16 vCPUs (Intel Xeon)."]}